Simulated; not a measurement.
{"fragment": "Si2H6", "formula": "Si2H6", "covered_by": "C6H6*, 3 in the cell, or 1.8 a nm²", "abbreviations": {"C6H6": "benzene, C6H6"}, "face": "tetragonal MoSi₂(112)", "about": "Part of a network of reactions for the thermal atomic layer deposition of MoSi2 on itself. The slab was cut from the crystal at rev-vdW-DF2's lattice (a = 3.215, c = 7.867 Å), and is 8.3 Å thick, with its lowest 57% of atoms held and Si outermost. In rev-vdW-DF2 it had the lowest surface energy of 19 endings of 9 low-index faces that aren't polar, each in its smallest cell, at chemical potentials midway between those of the film's equilibria with its two neighbouring solids. In rev-vdW-DF2's tests of this slab with Cl, CO and an adatom, a finer k-mesh than the energies' moved an energy of adsorption by up to 0.02 eV (1.8%), a wider cell (where the site was the same) by 0.03 eV (2.3%), and more held layers by 0.09 eV (7.4%), where the percentages are of those energies' mean size. Its outer atoms shift off their symmetric places, in patterns that lie within 0.02 eV a cell of one another. The film is taken to be this form of the crystal, though it may grow in another, or be amorphous.", "method": "Plane-wave PAW DFT in our DFT code. rev-vdW-DF2 made the structures and vibrations, from starts that learned potentials proposed, and r²SCAN+rVV10, optB88-vdW and RPBE are single points on those structures. optB88-vdW is close kin to rev-vdW-DF2, so their agreement shows little. RPBE has no dispersion, so it binds large fragments too weakly, to the slab and to each other. A star marks what is adsorbed. Energies are electronic, with no zero-point energy unless they say so. PET-MAD ran with D3 dispersion. The slab is Mo32Si80, with its lowest 64 atoms held, in a cell of 1.65 nm² by 27.5 Å, with a dipole correction. Its k-mesh is 2×2 shifted for structures and 2×2 shifted for energies, which are extrapolated from a Gaussian smearing of 0.2 eV. Each energy had a search for lower electronic states. rev-vdW-DF2's also tested for a magnet, and the other methods have spin only where it found one. In a bond or a structure the slab's atoms are marked (s) and the layer's (l), and z is from the slab's highest atom under the layer alone. Atoms count as bonded within 1.22 times the sum of their covalent radii plus 0.1 Å, and hollows of different stacking aren't told apart. Wavenumbers are with the slab held still, so by the reduced mass the stretch of a bond to one of its atoms is too low, by up to about half where that atom is much the lighter. The layer is held still too, so the stretch of a heavy atom's bond to one of its light atoms can be several times too low. The layer's copies are spectators, and whatever the equation names is added to them. Every structure has that same count, which stay whole on the slab but are arranged anew, and its energy is taken against the layer alone, as its own search arranged it, which needn't be the lowest way. What is added can squeeze the spectators into the rest of a small cell, which can cost more than on a wide face at this coverage. Only a metal atom that is added, bare or in a complex, may bond to spectators, and not if one of its ligands is their like. Any other bond to one counts as another species, and so as another step. Whether such a layer would form, or last at a process's temperature, isn't tested here.", "the_layer_alone_in_rev-vdW-DF2": {"copies_by_their_bonds": {"C to 1 Si (×2)": 3}}, "known_errors": ["Against 9 binding energies of H, O and small molecules on Ru, Rh and Ir, derived from measurements, the mean absolute error was 0.33 eV (29% of the mean size) in rev-vdW-DF2, 0.49 (43%) in r²SCAN+rVV10, 0.33 (29%) in optB88-vdW and 0.29 (25%) in RPBE. In rev-vdW-DF2, all of them were too strong. RPBE's error is mostly that of NH₃ and two alkanes, which it binds too weakly or not at all. In rev-vdW-DF2, 7 differences between them of over 0.2 eV (0.61 on average) were 25% off, and 100% had the right sign. So rev-vdW-DF2 missed our pass mark (0.2 eV and 25%, with differences under 50% off and 85% right in sign). Trends between faces are barely tested. No measured case had a halogen, a precursor or a large ligand, or was on Mo or a compound.", "That check is of clean faces. Among spectators only two values were checked, water's binding among O on Ru and CO's barrier to burning among O on Rh (with 0.44 of a layer, against the measured 0.5), and the mean absolute error was 0.18 eV (20% of the mean size) in rev-vdW-DF2, 0.33 (37%) in r²SCAN+rVV10, 0.18 (21%) in optB88-vdW and 0.27 (30%) in RPBE. These are too few for a pass.", "A lower arrangement may exist. A fragment that is no step's reactant has seldom had such a start.", "Of 161 random states and tops on covered faces, a search twice as long from another seed found one lower by over 0.1 eV for 29 (18%), by 1.12 eV at most, and only a higher one for 25. It found one for 1 of the 2 that had none.", "In 14 random cases with no spin in the narrower cells, VASP's r²SCAN+rVV10 gave the saddles' heights over their two ends within 0.008 eV of this program's on average (1.0% of their mean size), and 0.04 eV at worst."], "search": "The learned potential PET-MAD relaxed 112 starts, and then 64 changes to the lowest. The starts brought the free molecule down onto the layer or into a hole in it, or took its poses from the clean face, so a lower form may lie behind a barrier. Some were set aside, as a spectator rose out of contact with the slab (30 starts). Another learned potential relaxed the lowest again. DFT relaxed 4 of the proposed structures.", "reaction": "Si2H6(g) → Si2H6*", "its_energy_eV": {"covered": {"rev-vdW-DF2": -0.51, "r²SCAN+rVV10": -0.49, "optB88-vdW": -0.63, "RPBE": 0.28, "range": "0.91 eV, 191% of their mean size (0.14 eV without RPBE)", "signs": "differ, but only by RPBE's"}, "clean": {"rev-vdW-DF2": -0.39, "r²SCAN+rVV10": -0.38, "optB88-vdW": -0.46, "RPBE": 0.21}}, "rise_from_the_clean_face_eV": {"rev-vdW-DF2": -0.12, "r²SCAN+rVV10": -0.11, "optB88-vdW": -0.16, "RPBE": 0.07, "range": "0.23 eV, 200% of their mean size (0.05 eV without RPBE)", "signs": "differ, but only by RPBE's"}, "in_rev-vdW-DF2": {"bonded": "it lies clear of the slab", "bonded_on_the_clean_face": "no bond to the slab", "bonds_to_the_slab_Å": "none, and the nearest contact is 2.82 Å", "own_bonds_Å": {"Si1–H2": 1.5, "Si1–H3": 1.5, "Si1–H4": 1.5, "Si1–Si5": 2.35, "Si5–H6": 1.5, "Si5–H7": 1.5, "Si5–H8": 1.5}, "bader_charge_e": -0.03, "bader_charges_e": {"Si1": 1.93, "H2": -0.64, "H3": -0.65, "H4": -0.65, "Si5": 1.93, "H6": -0.64, "H7": -0.65, "H8": -0.64}, "work_function_eV": {"the_layer_alone": 4.27, "with_it": 4.28}, "wavenumbers_cm-1": "39 43 55 69 80 136 179 361 370 417 598 603 797 877 884 904 916 917 2098 2128 2134 2138 2146 2152", "to_the_nearest_spectators_Å": ["Si5–H(l) 3.26", "Si5–H(l) 3.27", "Si5–H(l) 4.93"], "structure_Å": "Si1 0.00 0.00 3.08; H2 -0.46 -0.44 4.44; H3 0.97 -1.03 2.57; H4 -1.18 0.05 2.17; Si5 1.07 2.08 3.28; H6 0.13 3.08 3.86; H7 1.57 2.59 1.97; H8 2.24 1.94 4.21; H(l) 4.23 2.27 2.51; H(l) 1.22 5.25 2.51; H(l) 5.24 4.55 2.37"}, "notes": ["Some of the clean face's values are from a cell of another width."], "run_times": ["a search for a fragment's layers with the learned potential PET-MAD (172 atoms): 1,796 s on 16 vCPUs (AMD EPYC).", "anneals by molecular dynamics, and relaxations with a learned potential, and not DFT (148 atoms): 67 s on one shared H100.", "relaxations with a learned potential, and not DFT, 2 runs (148 to 156 atoms): 3 to 4 s each on one shared H100.", "rev-vdW-DF2 relaxation of a slab in our DFT code, 9 runs (148 to 156 atoms): 107 to 1,097 s each on 16 vCPUs (AMD EPYC, Intel Xeon).", "rev-vdW-DF2 single point on a slab in our DFT code, with a search for lower electronic states, 4 runs (148 to 156 atoms): 74 to 316 s each on 16 vCPUs (AMD EPYC, Intel Xeon).", "a search for a fragment's poses with the learned potential PET-MAD (120 atoms): 468 s on 16 vCPUs (Intel Xeon).", "a search for a fragment's poses among spectators with the learned potential PET-MAD (156 atoms): 1,045 s on 16 vCPUs (AMD EPYC).", "r²SCAN+rVV10 single point on a slab in our DFT code, with a search for lower electronic states, 2 runs (148 to 156 atoms): 122 to 123 s each on 16 vCPUs (AMD EPYC).", "optB88-vdW single point on a slab in our DFT code, with a search for lower electronic states, 2 runs (148 to 156 atoms): 43 to 46 s each on 16 vCPUs (AMD EPYC).", "RPBE single point on a slab in our DFT code, with a search for lower electronic states, 2 runs (148 to 156 atoms): 34 to 35 s each on 16 vCPUs (AMD EPYC).", "rev-vdW-DF2 force constants of an adsorbate by finite differences in our DFT code, 2 runs (156 atoms): 396 to 464 s each on 16 vCPUs (AMD EPYC)."]}